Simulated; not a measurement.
{"material": "amorphous Sb₄₅Ag₅Se₅₀", "nominal_atomic_percent": {"Ag": 5.0, "Sb": 45.0, "Se": 50.0}, "how_its_cells_were_made": "The learned potential PET-MAD-S 1.6 cooled 6 melts of about 100 atoms (starting temperature 1000 to 1200 K) at 8.2 to 9.3 K/ps, under 1 GPa and with its pressure corrected to DFT's, to 45% of their starting temperature, and then to 300 K in a few ps. VASP, in r²SCAN+rVV10 without spin, then relaxed each glass's atoms and volume at 0 K. The melts were cooled under a load, which was chosen to bring six trial glasses near their measured densities. So fast a quench leaves more disorder than a real glass has, and the composition may really crystallise or unmix.", "cell": "Number 4 of 6. One cell's values scatter about the glass's.", "atoms_in_the_cell": {"Ag": 5, "Sb": 45, "Se": 50}, "structure": {"method": "A learned potential's quench, last relaxed in r²SCAN+rVV10 by our DFT code.", "cubic_cell_side_angstrom": 14.418, "positions_angstrom": {"Ag": [[2.45, 4.01, 9.01], [2.39, 0.95, 6.72], [7.83, 8.55, 0.04], [0.13, 5.12, 10.5], [11.88, 4.14, 9.55]], "Sb": [[12.02, 9.77, 3.43], [12.65, 4.11, 13.7], [9.78, 7.93, 4.02], [1.84, 7.65, 7.46], [0.23, 0.99, 2.13], [9.24, 12.56, 11.78], [8.16, 0.76, 0.85], [8.6, 5.64, 6.89], [3.84, 0.9, 10.85], [1.88, 0.9, 14.13], [1.93, 12.06, 8.91], [10.89, 6.47, 1.79], [4.52, 0.1, 0.63], [3.41, 12.46, 2.3], [14.32, 4.28, 6.21], [3.93, 12.37, 13.16], [11.48, 8.34, 8.74], [6.01, 8.75, 12.48], [12.14, 11.51, 7.13], [5.24, 3.59, 2.96], [4.8, 6.93, 4.92], [12.45, 0.15, 10.79], [14.2, 9.63, 11.55], [8.52, 11.75, 5.17], [5.12, 12.98, 6.76], [2.33, 5.84, 3.72], [6.14, 7.1, 2.29], [7.98, 10.33, 9.34], [9.79, 12.77, 1.2], [10.49, 7.18, 12.22], [4.89, 11.24, 4.46], [0.48, 7.92, 0.66], [7.61, 4.77, 0.05], [0.74, 12.17, 4.75], [5.91, 3.99, 9.62], [7.83, 13.91, 6.9], [8.77, 1.75, 10.52], [2.03, 3.79, 14.33], [5.61, 10.25, 7.71], [4.11, 10.43, 10.16], [11.24, 2.89, 2.65], [2.57, 6.59, 11.58], [0.79, 11.72, 0.59], [7.74, 1.84, 5.16], [11.16, 2.2, 6.44]], "Se": [[2.14, 8.93, 12.69], [3.64, 7.05, 9.22], [11.5, 13.2, 12.86], [14.2, 6.13, 8.19], [7.72, 3.94, 11.51], [13.15, 7.39, 2.85], [10.93, 9.5, 11.09], [2.94, 6.91, 1.48], [3.58, 3.48, 11.25], [2.6, 3.34, 2.82], [5.59, 1.18, 3.89], [10.3, 6.12, 9.28], [8.24, 3.35, 7.99], [7.41, 8.02, 10.35], [13.03, 6.58, 12.36], [10.68, 4.64, 5.53], [2.72, 10.58, 5.74], [12.91, 1.85, 4.48], [9.55, 0.95, 3.32], [5.7, 1.44, 9.08], [9.44, 9.34, 7.4], [11.14, 2.42, 11.43], [2.37, 3.68, 6.5], [14.3, 4.59, 1.25], [13.56, 13.02, 2.09], [4.97, 6.42, 12.67], [14.04, 13.27, 6.86], [0.68, 9.58, 8.64], [1.25, 9.82, 2.28], [0.4, 12.14, 11.08], [13.26, 2.6, 7.97], [11.03, 12.44, 4.93], [9.47, 2.94, 0.12], [7.79, 9.1, 2.83], [5.53, 3.21, 0.35], [13.28, 10.19, 13.99], [7.69, 12.59, 2.84], [0.18, 3.19, 12.23], [12.35, 1.51, 0.69], [13.21, 9.48, 5.71], [6.02, 4.92, 5.92], [2.13, 14.34, 4.32], [5.71, 12.26, 11.21], [1.88, 0.53, 9.27], [8.33, 11.44, 13.95], [7.77, 0.27, 12.48], [7.93, 5.22, 2.66], [4.67, 10.73, 0.58], [10.45, 8.45, 0.18], [10.73, 13.82, 9.1]]}}, "density": {"method": "The volume that VASP's r²SCAN+rVV10 gave after the learned potential's quench.", "known_error": "It was about 4% under the measured density in 32 chalcogenide glasses and films.", "g_per_cm3": 5.52}, "thermal_conductivity": {"method": "Calculated by the harmonic theory of Allen and Feldman, in r²SCAN+rVV10 without spin, by our plane-wave PAW DFT code. That relaxed the cell's atoms again at its volume, to 0.003 eV/Å, and found its force constants by perturbation theory, at 420 eV and Γ. They were interpolated to 4×4×4 wavevectors, with the long-ranged forces of the Born charges. A mode's diffusivity sums its couplings to the others by the heat flux, and we gave that sum's delta function a Gaussian's standard deviation of 0.33 meV, which is four spacings of the lower half of the modes. The modes have Bose–Einstein statistics, and the structure is frozen at every temperature. Anharmonicity, the long free paths of sound waves, any electrons' heat and a film's interfaces are left out.", "known_error": "It usually reads low, and it failed its check on changes. For about 35 chalcogenide glasses and films at room temperature, it gave a median of about 0.75 of the measured value, and 0.6 to 1.15 for eight in ten. Most bulk selenides read about 0.7, as did Ge₂Sb₂Te₅, the best-measured film, while one laboratory's films and two Te-rich glasses mostly read high. It followed the changes among bulk Ge–Ga–Se glasses, but among like tellurides it did worse than assuming none. Other temperatures are unchecked, and many such glasses soften or crystallise below 600 K.", "at_300_k_w_per_m_k": 0.162, "along_x_y_and_z_at_300_k_w_per_m_k": [0.166, 0.144, 0.177], "by_temperature_w_per_m_k": {"100 K": 0.147, "150 K": 0.156, "200 K": 0.16, "250 K": 0.161, "300 K": 0.162, "400 K": 0.163, "500 K": 0.164, "600 K": 0.164}}, "dielectric_response": {"method": "Perturbation theory in r²SCAN+rVV10 by our DFT code, on one shifted k-point, with the ions' part from the harmonic modes at Γ. One soft mode can dominate that part in a cell.", "known_error": "These weren't checked against measurements, and defect levels in a quenched cell's gap can inflate them. In 99 chalcogenide cells the electronic constant was a median 6% above that of a method in VASP, and the static one 9%. In this cell, the program warned that the k-points may be too few for this response.", "electronic_dielectric_constant": 12.9, "static_dielectric_constant": 28.8, "mean_born_charges_e": {"Ag": 0.95, "Sb": 2.37, "Se": -2.23}}, "run_times": ["r²SCAN+rVV10 relaxation, perturbation theory with a field and Allen–Feldman sums in our DFT code (100 atoms): 4,078 s on 16 vCPUs (AMD EPYC)."]}